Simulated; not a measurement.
{"formula": "YRh2Zn3", "space_group": "Cmcm", "property": "plasma frequency and Fermi velocity", "method": {"name": "r²SCAN", "program": "The DFT code and BoltzTraP2 26.3.1", "known_error": "In our tests on 28 metals, its plasma frequencies missed the measured ones by 13% in the median and were mostly too high, most of all in the magnets Fe and FeSn, at 1.7 and 2.6 times the measured."}, "notes": ["BoltzTraP2 interpolated the bands from 1160 irreducible k-points. The sums over the Fermi surface are at 300 K, without spin–orbit coupling. The plasma frequency is Drude's, unscreened. All electrons are taken to have one mean free path λ, which isn't calculated. Correlations that make electrons heavier are left out."], "structure": {"cell": {"a": 8.763, "b": 8.091, "c": 5.721}, "sites": [["Y", "4c", 0, 0.1408, 0.25], ["Rh", "8e", 0.2627, 0, 0], ["Zn", "4c", 0, 0.5135, 0.25], ["Zn", "8g", 0.1739, 0.7647, 0.25]], "relaxed_in": "r²SCAN", "starting_structure": "a calculated one from the Alexandria database"}, "values": {"plasma_frequency_eV": 4.27, "rms_fermi_velocity_1e5_m_per_s": 5.31, "resistivity_times_mean_free_path_1e-16_ohm_m2": 15.6, "lowest_plasma_frequency_eV": 3.04, "highest_plasma_frequency_eV": 4.82, "resistivity_times_mean_free_path_along_best_axis_1e-16_ohm_m2": 12.7, "resistivity_times_mean_free_path_along_worst_axis_1e-16_ohm_m2": 26.9}, "ground_state": {"method": "r²SCAN", "program": "dft", "energy_above_hull_meV_per_atom": 45, "magnetic_order": "none"}, "notes_on_the_results": {"notes": ["The plasma frequency is 4.82 eV along b, 4.72 along a and 3.04 along c, with a root mean square of 4.27. On their own k-mesh, these sums have 0.42 states per eV and atom at the Fermi level.", "The resistivity times λ is 12.7 × 10⁻¹⁶ Ω m² along b, 13.1 along a and 26.9 along c, with a harmonic mean of 15.6.", "The remaining notes are on the crystal's structure and ground state.", "The crystal lies 45 meV per atom above another structure of this formula, one from OQMD in space group P6/mmm."]}, "run_times": {"this_property": ["r²SCAN single point with band energies, 7 runs (12 atoms, 240 k-points): from 8 s (bands at 75 k-points) to 68 s (bands at 320 k-points) on 16 vCPUs (Intel Xeon), summing to 4.3 min.", "BoltzTraP2, band interpolation and Boltzmann transport, 4 runs (12 atoms, 7 bands): from 3 s (75 irreducible k-points) to 7 s (1,160 irreducible k-points) on 4 vCPUs (AMD EPYC), summing to 18 s.", "Together these used 69 vCPU-minutes."]}}